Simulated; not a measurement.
{"formula": "BaTh2NpN5", "space_group": "Immm", "property": "relaxed structure and formation energy", "method": {"name": "r²SCAN", "program": "dft", "known_error": "On compounds of Pa to Cm in our tests, with or without rVV10, it missed over 50 measured formation enthalpies by 0.07 to 0.08 eV per atom and 147 volumes by 2.2% on average."}, "notes": ["A learned potential took the relaxation's first steps, and DFT finished it. No distortion of lower symmetry was looked for, except any that an order of spins or orbitals brings, so the crystal may be unstable against one.", "The values with spin–orbit coupling rest on a further run, with no atom moved and the spins started along c. All the others leave it out. With Pa to Cm we haven't tested the coupling's effect on the formation energy against measurement, and it can differ much between functionals and between programs.", "The hull is built from a list of measured and predicted phases of these elements, in the same method. Most of those were relaxed by a learned potential and then loosely by DFT, which in a few left the potential's cell as it was.", "In our tests the cohesive energies of Th to Cm missed by up to 1 eV per atom.", "A label such as N1 counts that element's sites, in the structure's order.", "The formation energy is relative to bcc Ba, fcc Th, α-Np and N₂ molecules.", "Our list of phases has no other structure of this formula, so none was compared.", "A partly filled 5f shell has several states in r²SCAN, and a calculation can end in one that is up to 0.1 eV per atom above the lowest, with another gap and another ranking of the magnetic orders.", "The moments on neptunium are the spins alone, without the orbital moment, which opposes the spin and is usually as large or larger. The real moments on neptunium, and their order, may be quite different, or they may vanish.", "Thorium and neptunium have no stable isotopes, so this crystal is radioactive.", "With spin–orbit coupling a gap in r²SCAN is usually too narrow, so it needn't be nearer the real one than the gap without.", "r²SCAN can choose the wrong magnetic order, or give one to a crystal that really has none."], "values": {"formation_energy_eV_per_atom": -1.555, "energy_above_hull_meV_per_atom": 22, "cohesive_energy_eV_per_atom": 6.25, "band_gap_eV": 0.11, "gap_is_direct": false, "least_direct_gap_eV": 0.13, "density_g_per_cm3": 9.53, "volume_Å3_per_atom": 17.58, "magnetic_order": "antiferromagnetic", "kind_of_order_is_decided_in_this_method": true, "net_moment_μB_per_formula_unit": 0.0, "formation_energy_with_spin_orbit_eV_per_atom": -1.574, "band_gap_with_spin_orbit_eV": 0.0, "dimensions_of_bonding": 3, "is_polar": false, "nearest_neighbours_Å": {"Np–N": 2.06, "Th–N": 2.34, "Ba–N": 3.13}, "neighbours": {"Ba": "10 N (2 at 3.13 and 8 at 3.23 Å)", "Th": "7 N (2 at 2.34, 4 at 2.66 and 1 at 2.70 Å, the nearest two 93° apart), 2 Np at 3.39 Å and 4 Th at 3.82 Å", "Np": "6 N (2 at 2.06 and 4 at 2.32 Å, the nearest two 180° apart) and 4 Th at 3.39 Å [NpN₆ octahedron, uneven bonds, angles 76 to 104°]", "N1": "2 Np at 2.06 Å (180° apart), 2 Th at 2.70 Å and 2 Ba at 3.13 Å", "N2": "1 Np at 2.32 Å, 3 Th (1 at 2.34 and 2 at 2.66 Å) and 2 Ba at 3.23 Å"}, "shortest_distances_of_other_pairs_Å": {"Ba–Np": 3.75}, "lowest_mixture_of_other_formulas": [{"formula": "Th3N4", "space_group": "R-3m", "share_of_atoms": 0.432, "formation_energy_eV_per_atom": -1.84, "structure_is_from": "the Materials Project"}, {"formula": "Ba3Np4N9", "space_group": "R-3m", "share_of_atoms": 0.395, "formation_energy_eV_per_atom": -1.346, "structure_is_by_analogy": true}, {"formula": "BaThN2", "space_group": "P6_3/mmc", "share_of_atoms": 0.148, "formation_energy_eV_per_atom": -1.425, "structure_is_from": "the Materials Project"}, {"formula": "NpN", "space_group": "Fm-3m", "share_of_atoms": 0.025, "formation_energy_eV_per_atom": -1.555, "structure_is_from": "the Materials Project"}], "energy_above_that_mixture_meV_per_atom": 22}, "structure": {"cell": {"a": 4.121, "b": 6.256, "c": 12.275}, "sites": [["Ba", "2a", 0, 0, 0], ["Th", "4j", 0.5, 0, 0.2804], ["Np", "2c", 0.5, 0.5, 0], ["N", "2d", 0.5, 0, 0.5], ["N", "8l", 0, 0.229, 0.3516]], "relaxed_in": "r²SCAN", "before_relaxation": {"source": "a calculated one from the Alexandria database", "space_group": "Immm", "cell": {"a": 4.156, "b": 6.269, "c": 12.146}, "sites": [["Ba", "2a", 0, 0, 0], ["Th", "4j", 0.5, 0, 0.281], ["Np", "2c", 0.5, 0.5, 0], ["N", "2d", 0.5, 0, 0.5], ["N", "8l", 0, 0.2286, 0.354]]}}, "notes_on_the_results": {"notes": ["Through its 10 N, Ba shares faces with 2 Ba, 4 Th and 4 Np, edges with 4 Th, and corners with 2 Ba and 8 Th. Through its 7 N, Th shares faces with 2 Ba and 2 Np, edges with 2 Ba and 6 Th, and corners with 4 Ba, 1 Th and 2 Np. Through its 6 N, Np shares faces with 4 Ba and 4 Th, and corners with 4 Th and 2 Np (Np–N–Np 180°).", "Its gap is called direct or indirect in the zone of the magnetic cell, which is twice as large as the crystal's primitive cell and folds its bands. r²SCAN puts the filled 5f levels of neptunium too high and the empty ones too low, so the real gap may be much wider than r²SCAN's.", "With spin–orbit coupling any gap is at most 0.03 eV."]}, "run_times": {"relaxation_and_ground_state": ["The learned potential PET-OMat, first guess at the structure, which DFT may not use (9 atoms): 9 s on 4 vCPUs (AMD EPYC).", "r²SCAN single point, 5 runs (9 atoms): from 7 s (192 k-points, light settings) to 35 s (288 k-points, spin-polarised, light settings) on 4 vCPUs (AMD EPYC), summing to 2.0 min.", "r²SCAN single point, 12 runs (spin-polarised): from 14 s (9 atoms, 540 k-points) to 1.8 min (18 atoms, 96 k-points, light settings) on 16 vCPUs, summing to 7.8 min.", "r²SCAN relaxation, 3 runs (spin-polarised): from 96 s (18 atoms, 135 k-points, 7 steps) to 2.6 min (18 atoms, 60 k-points, 6 steps) on 16 vCPUs, summing to 6.4 min.", "r²SCAN single point with band energies, 3 runs (18 atoms, spin-polarised): from 15 s (32 k-points, bands at 12 k-points) to 59 s (180 k-points, bands at 130 k-points) on 16 vCPUs, summing to 1.8 min.", "r²SCAN+SOC single point with band energies (18 atoms, 32 k-points, bands at 12 k-points): 2.9 min on 16 vCPUs (AMD EPYC).", "Together these used 5.2 vCPU-hours."]}}